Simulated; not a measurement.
{"formula": "SrNb2O6", "space_group": "P2_1/c", "property": "point defect", "of": {"defect": "La on Sr's site"}, "method": {"name": "r²SCAN supercell at one k-point, searched from several starting structures in PBEsol, corrected for its size, and set against HSE06's band edges", "program": "VASP 6.6.1, with our DFT code for the band edges and the permittivity, and pydefect 0.10.1 for the correction", "known_error": "Twenty donors' levels were 0.15 eV from measured ones on average, but the seven deeper than 0.1 eV were 0.4 off and the worst 1.4; formation energies were 0.5 eV off for Schottky and Frenkel pairs, nearly all in halides, and a like calculation of neutral oxygen vacancies was 0.8 eV off."}, "notes": ["Charges from +1 to −1 were calculated, in a supercell of 72 atoms whose images lie 9.5 Å apart. There, at one mean-value k-point, away from Γ, VASP relaxed eight defect structures with PBEsol, and then, with r²SCAN, the best at each charge that the defect held. A relaxation stops, often at its first step in the second functional, once it is predicted to gain under 4 meV more in the first or 8 meV in the second, and that gain is counted. One that runs out of steps may have up to 50 meV left. The size correction (after Kumagai and Oba) uses a static permittivity of 16 to 51 by axis.", "Only the nearest neighbours are listed, so longer bonds may be left out. In such a compound of Nb, HSE06's gap may be too wide as well as too narrow, and the levels' depths err with it. The edges' error also passes into the formation energies of charged states, and of those with a shallow or localised carrier.", "The remaining notes are on the crystal's structure and ground state.", "In a wide-gap oxide of Ti, V, Nb, Ta, Mo or W, the gap in r²SCAN is typically 0 to 15% below the measured edge of absorption, by our tests."], "caution": "Some of these results are doubtful; see the notes after them.", "values": {"host_band_gap_eV": 4.53, "stable_charges": [1, 0], "further_charges_may_be_stable": true, "transition_levels": [{"charges": "+1/0", "above_valence_band_eV": null, "below_conduction_band_eV": null}], "formation_energy_with_fermi_level_at_valence_band_top_eV": {"+1": -4.26, "0": null}, "formation_energy_with_fermi_level_in_mid_gap_eV": -1.99, "growth_for_these_energies": {"favours_the_defect": "most", "chemical_potentials_from_elements_at_0_K_eV": {"La": -4.79, "Sr": -4.05}, "in_equilibrium_with": ["solid NbO₂ from the Materials Project", "solid LaNbO₄ from the Materials Project"]}, "unpaired_electrons": {"+1": 0, "0": 1}}, "structure": {"cell": {"a": 7.717, "b": 5.601, "c": 11.046, "beta": 90.32}, "sites": [["Sr", "4e", 0.2499, 0.0352, 0.0391], ["Nb", "4e", 0.0122, 0.5258, 0.144], ["Nb", "4e", 0.4765, 0.0336, 0.3573], ["O", "4e", 0.0336, 0.7187, 0.9743], ["O", "4e", 0.0483, 0.6373, 0.712], ["O", "4e", 0.2486, 0.1408, 0.3711], ["O", "4e", 0.2508, 0.0328, 0.6462], ["O", "4e", 0.4491, 0.6421, 0.7129], ["O", "4e", 0.4668, 0.7195, 0.9743]], "relaxed_in": "r²SCAN", "starting_structure": "a measured one from the Crystallography Open Database"}, "ground_state": {"method": "r²SCAN", "program": "our DFT code", "energy_above_hull_meV_per_atom": 0, "magnetic_order": "none"}, "notes_on_the_results": {"notes": ["Aligned by the mean electrostatic potential, HSE06's valence-band top lies 0.72 eV below r²SCAN's, and its conduction-band bottom 0.30 eV above r²SCAN's, whose gap is 3.51 eV with the supercell's settings. Unless it is said below, a deep level stays put while those edges move, so its depth changes by that edge's shift.", "It isn't known whether the defect can turn negative.", "At a charge of +1, it has 8 O at 2.47 to 2.58 Å, where Sr had 8 O at 2.54 to 2.69 Å. At a charge of 0 the defect has the localised electron. 37% of its orbital is on one Nb, with 25% in all on two more Nb nearby. The first Nb's 6 bonds to O, of 1.90 to 2.17 Å, change by between −0.07 and +0.11 Å.", "The following capture's numbers are only for information, and aren't settled, since the energy of one of its two charges isn't. At a charge of 0 the defect can capture a hole from the valence-band top, which frees 4.25 eV. The atoms then move, by 1.8 amu^½ Å in mass-weighted distance, and give 0.47 eV to phonons, so the emission peaks at 3.78 eV. Of that relaxation, 0.27 eV is the correction for the cell's size, mostly for the ions' polarisation beyond it. The motion and its forces are only those within the cell. By the forces that set off that motion, the phonons' mean energy is 76 meV, and so the Huang–Rhys factor is 6.2. That makes the band 0.45 eV wide at half its height in the cold, and 0.47 eV at 300 K. The two states' parabolas cross 7.6 eV up, which is the classical barrier to capture without light. Any error in HSE06's gap passes into these energies.", "Where La has a partly filled d or f shell, its levels are less sure, since r²SCAN misplaces such a shell. At a charge of −1 the extra electrons spread widely from each of the search's usual starting structures that settled in PBEsol, whose conduction band lies too low. So four distorted starting structures were relaxed again at a k-point where that band lies 0.07 eV higher. None gave a settled structure with those electrons localised in the gap. A DX centre isn't ruled out.", "At a charge of 0 the electron is loosely trapped. In our tests such ones came out up to 1.1 eV deeper than in HSE06, so that charge's energy and levels aren't settled.", "These numbers aren't settled, and are only for information. With the Fermi level at the valence-band top, the formation energy came out at 0.00 eV at a charge of 0. A localised carrier's energy is from an orbital of the distorted cell without it, and moves with its band edge from r²SCAN to HSE06. Counted from the valence-band top, the runs put the level (+1/0) at 4.25 eV.", "O₂ is taken as no richer than at 1000 K and 1 bar, and all else is at 0 K. With the Fermi level less than 4.26 eV above the valence-band top its energy is below zero, so it would form until it had pushed the Fermi level back."]}, "run_times": {"this_property": ["Our DFT code, r²SCAN single point, 2 runs (36 atoms): 22 s (24 k-points) and 54 s (90 k-points) on 4 vCPUs (Intel Xeon 6975P-C).", "Our DFT code, HSE06 single point (36 atoms, 18 k-points): 1.7 min on 16 vCPUs (AMD EPYC 9R45).", "Our DFT code, r²SCAN single point with band energies (36 atoms, 48 k-points, bands at 4 k-points): 35 s on 4 vCPUs (Intel Xeon 6975P-C).", "Our DFT code, r²SCAN DFPT Γ-point phonons, permittivity and Born charges with their ground state (36 atoms, 24 k-points, further k-points of its own for the field's response): 7 s on one H100 GPU.", "pydefect, finite-size charge corrections, 12 runs: 2 to 4 s each on 4 vCPUs (AMD EPYC), summing to 31 s.", "Its runs, timed or not, include those on the perfect crystal, and any on an element, but not those behind its hull of competing phases."]}}